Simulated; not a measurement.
{"formula": "Na3U2NpN6", "space_group": "C2/m", "property": "electric field gradients and quadrupole couplings", "method": {"name": "r²SCAN", "program": "dft", "known_error": "In our tests on 74 crystals, none a known magnet or with a U, 83 quadrupole couplings lay typically 10% from the measured ones, but small ones can be far off, and in four salts with nearly degenerate d orbitals Fe's Mössbauer splittings were mostly 1.6 to 3 times too large."}, "notes": ["The gradients are for atoms at rest. Vzz is the tensor's principal value of largest size. A coupling is the size of eQVzz/h, for the isotope's tabulated quadrupole moment Q (Stone, IAEA, INDC(NDS)-0833, 2021). A site's number counts its element's sites in the structure's order.", "Spin–orbit coupling is left out, which can move the gradients at and beside U and Np. In our tests it moved some heavy elements' by next to nothing, and Bi's in Bi₂Se₃ by over half.", "The gradients are those of the magnetic state, whose order, uneven filling of the orbitals or slight distortion can give a site a gradient or an asymmetry that the structure's symmetry forbids. Where it makes a site's atoms differ, the largest is given. An NQR line leaves out the hyperfine field of that order, which would split it.", "The remaining notes are on the crystal's structure and ground state.", "A partly filled 5f shell has several states in r²SCAN, and a calculation can end in one that is up to 0.1 eV per atom above the lowest, with another gap and another ranking of the magnetic orders. In our tests, r²SCAN's volumes for metals with moments on uranium, plutonium or americium ran from 6% too small to 15% too large. In our tests against measurement, r²SCAN bound U₂N₃ too strongly, by 0.12 to 0.15 eV per atom, though it had UN's formation energy right.", "The ground state's moments on uranium and neptunium are the spins alone, without the orbital moments that spin–orbit coupling brings. The real moments on uranium and neptunium, and their order, may be quite different, and in many such metals they vanish.", "DFT can miss strong correlation in the 5f bands of uranium and neptunium, so the real states at the Fermi level may be quite different.", "r²SCAN can give a metal moments that are too large, or that the real one lacks, and can choose the wrong order."], "caution": "The crystal's structure or ground state is in some doubt; see the notes after the results.", "structure": {"cell": {"a": 15.24, "b": 3.49, "c": 6.901, "beta": 101.71}, "sites": [["Na", "2a", 0, 0, 0], ["Na", "4i", 0.3325, 0, 0.6646], ["U", "4i", 0.3332, 0, 0.1675], ["Np", "2c", 0, 0, 0.5], ["N", "4i", 0.156, 0, 0.6264], ["N", "4i", 0.1813, 0, 0.0448], ["N", "4i", 0.4827, 0, 0.2848]], "relaxed_in": "r²SCAN", "starting_structure": "a calculated one from the Alexandria database"}, "values": {"sites": {"Na1": {"Vzz_1e21_V_per_m2": -0.67, "asymmetry": 0.51, "Vzz_axis": "at 46° to its shortest bond (to N)", "isotope": "23Na", "quadrupole_coupling_size_MHz": 1.68, "highest_NQR_line_MHz": 0.876}, "Na2": {"Vzz_1e21_V_per_m2": -0.61, "asymmetry": 0.13, "Vzz_axis": "at 51° to its shortest bond (to N)", "isotope": "23Na", "quadrupole_coupling_size_MHz": 1.53, "highest_NQR_line_MHz": 0.767}, "U": {"Vzz_1e21_V_per_m2": null}, "Np": {"Vzz_1e21_V_per_m2": null}, "N1": {"Vzz_1e21_V_per_m2": 1.53, "asymmetry": 0.36, "isotope": "14N", "quadrupole_coupling_size_MHz": 0.758, "highest_NQR_line_MHz": 0.637}, "N2": {"Vzz_1e21_V_per_m2": 1.65, "asymmetry": 0.16, "isotope": "14N", "quadrupole_coupling_size_MHz": 0.818, "highest_NQR_line_MHz": 0.645}, "N3": {"Vzz_1e21_V_per_m2": 1.7, "asymmetry": 0.39, "isotope": "14N", "quadrupole_coupling_size_MHz": 0.84, "highest_NQR_line_MHz": 0.711}}}, "ground_state": {"method": "r²SCAN", "program": "dft", "energy_above_hull_meV_per_atom": 12, "magnetic_order": "ferromagnetic", "kind_of_order_is_decided_in_this_method": false}, "notes_on_the_results": {"notes": ["In 10²¹ V/m², Vzz comes out as +82.5 (asymmetry 0.09) at U and +86.4 (asymmetry 0.17) at Np. That isn't given as a value, since the f shell may be partly filled, and this calculation can't be relied on for which of its orbitals are filled.", "At N1, N2 and N3, a coarser mesh of k-points may change the gradient by up to a quarter, or by 0.04 × 10²¹ V/m² where it is small.", "The remaining notes are on the crystal's structure and ground state.", "The magnetic order is undecided, since the lowest states are too close to rank with confidence."]}, "run_times": {"this_property": ["r²SCAN single point with electric field gradients, 2 runs (12 atoms, spin-polarised): 71 s (600 k-points) and 1.9 min (972 k-points) on 16 vCPUs (AMD EPYC)."]}}